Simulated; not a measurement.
{"formula": "NiMn(PO4)2", "space_group": "P2_1/m", "property": "refractive index and optical absorption", "method": {"name": "r²SCAN+U by independent particles, moved to HSE06's gap, without excitons, local fields, phonons or spin–orbit coupling", "program": "dft", "known_error": "We have no test on magnets, and in our tests on 54 other crystals with direct gaps over 1.2 eV, it missed the refractive index measured below the gap by 3% on average."}, "notes": ["In a magnet one shift for all transitions is crude, and those within an ion's own shell, which colour many such crystals, are missing.", "The onsets share the error of HSE06's gap. In our tests on 44 magnetic insulators of 3d metals, HSE06 missed the measured gap, mostly an edge of absorption, by 0.7 eV on average, and was usually too wide.", "Coordinates of k are in the reciprocal axes of the conventional cell.", "The remaining notes are on the crystal's structure and ground state.", "In our tests on oxides, the gap in r²SCAN with a U missed measured ones by 0.5 eV on average, and was about as often too wide as too narrow.", "r²SCAN+U can choose the wrong magnetic order, or give one to a crystal that really has none."], "values": {"refractive_index_at_long_wavelengths": 2.11, "electronic_permittivity": 4.44, "refractive_index_at_589_nm": 2.55, "refractive_index_at_589_nm_by_polarisation": {"at 5° from c": 2.35, "nearly perpendicular to the bc plane": 2.56, "along b": 2.74}, "birefringence_at_long_wavelengths": 0.028, "birefringence_at_589_nm": 0.384, "abbe_number": null, "onset_of_direct_absorption_at_1_per_μm_eV": 2.09, "onset_above_band_gap_eV": 0.04, "onset_of_direct_absorption_at_10_per_μm_eV": 2.37, "direct_absorption_at_589_nm_per_μm": 1.6, "efficiency_of_an_ideal_solar_cell_0.5_μm_thick_by_direct_absorption_percent": 20.4}, "structure": {"cell": {"a": 4.678, "b": 5.632, "c": 9.691, "beta": 90.4}, "sites": [["Ni", "2e", 0.0553, 0.25, 0.234], ["Mn", "2e", 0.4525, 0.25, 0.7243], ["P", "2e", 0.5981, 0.25, 0.4163], ["P", "2e", 0.8827, 0.25, 0.9061], ["O", "2e", 0.2013, 0.25, 0.8738], ["O", "2e", 0.2806, 0.25, 0.4031], ["O", "2e", 0.6882, 0.25, 0.5697], ["O", "2e", 0.8382, 0.25, 0.0581], ["O", "4f", 0.2826, 0.5441, 0.1712], ["O", "4f", 0.2543, 0.535, 0.6596]], "relaxed_in": "r²SCAN+U (U = 2.4 eV on Ni and 1.7 eV on Mn)", "starting_structure": "a calculated one from the Materials Project"}, "ground_state": {"method": "r²SCAN+U", "program": "dft", "energy_above_hull_meV_per_atom": 48, "magnetic_order": "antiferromagnetic"}, "notes_on_the_results": {"notes": ["Every transition is moved up by 0.96 eV, which makes the least direct gap 2.07 eV, as in HSE06. The band gap in HSE06 is 2.05 eV, and without phonons nothing is absorbed between the two.", "The transition across r²SCAN+U's least direct gap, at the zone-boundary point k = (0, 0.5, 0.5), is weak: its Kane energy 2|p|²/m is 0.08 eV, as a mean over polarisations. No transition at that point up to 3.0 eV higher has a mean Kane energy of 1 eV.", "Some polarisation reaches 1 per μm at 2.07 eV, and at 2.22 eV all of them do, a spread of 0.15 eV. The first polarisation lies along a and the last at 10° from c, 78° apart.", "Up to 9 eV, the mean ε₂, smoothed by 0.1 eV, has peaks of 2.8 at 2.9 eV, 3.3 at 4.6 eV and 2.4 at 6.2 eV.", "Light of 589 nm lies above the direct gap, so the index there is the real part of a complex one, which we haven't tested and which can change fast with the wavelength. The mean index doesn't rise from 656 nm to 486, where it is 2.34 and 2.32, so it has no Abbe number.", "Sunlight (AM1.5G) offers 13.6 mA/cm² above the band gap of 2.05 eV, of which a film 500 nm thick on a mirror, with no reflection at its front, absorbs 12.7. With only the radiative loss of a perfect absorber with that gap, a film's efficiency would be 20.4%."]}, "run_times": {"this_property": ["HSE06 single point with band energies (24 atoms, 30 k-points, bands at 7 k-points, spin-polarised): 2.5 min on 16 vCPUs (Intel Xeon).", "r²SCAN+U single point with independent-particle optics (24 atoms, 150 k-points, 75-point k-mesh for the optics, 172 bands, k·p interpolation between the k-points, spin-polarised): 2.3 min on 16 vCPUs (Intel Xeon).", "r²SCAN+U single point with independent-particle optics (24 atoms, 150 k-points, 1 k-point for the optics, 50 empty bands, spin-polarised): 2.5 min on 16 vCPUs (Intel Xeon).", "Together these used 1.9 vCPU-hours."]}}